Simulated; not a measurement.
{"formula": "Eu2ScMoO6", "space_group": "P2_1/c", "property": "Bader charges", "method": {"name": "r²SCAN+U (U = 2.7 eV on Mo), with Bader's analysis of the density", "program": "our DFT code", "known_error": "In our tests on over 100 crystals, our DFT code's and VASP's mean charges of an element differed by 0.01 e in the median, and by about 0.3 e at most, in perchlorates, where our DFT code's match a calculation with all the electrons."}, "notes": ["A Bader charge is not an oxidation state: in a salt it's usually smaller, and in an alloy it also counts how the atoms share the space.", "Our own script averages the atoms' charges, and gives any maximum of the density on a bond between two like atoms of a non-metal or metalloid to those atoms.", "Electrons between the atoms, as in an electride, count as an atom's unless the density has a maximum there.", "The remaining notes are on the crystal's structure and ground state.", "r²SCAN can make the volume of a compound of divalent Eu 5% too small. It also binds trivalent Eu too weakly, by about 0.6 eV for each Eu atom beyond its usual error, in our test against measurement.", "r²SCAN+U can choose the wrong magnetic order, or give one to a crystal that really has none."], "caution": "The crystal's structure or ground state is in some doubt; see the notes after the results.", "structure": {"cell": {"a": 5.594, "b": 5.757, "c": 9.674, "beta": 125.02}, "sites": [["Eu", "4e", 0.2614, 0.0471, 0.7513], ["Sc", "2a", 0, 0, 0], ["Mo", "2d", 0.5, 0, 0.5], ["O", "4e", 0.1636, 0.03, 0.2556], ["O", "4e", 0.2549, 0.6976, 0.0461], ["O", "4e", 0.3468, 0.2016, 0.049]], "relaxed_in": "r²SCAN+U (U = 2.7 eV on Mo)", "starting_structure": "a guess, made by putting other elements into another crystal's structure, and relaxing or resizing it with learned potentials"}, "values": {"mean_charges_e": {"Eu": 1.86, "Sc": 2.07, "Mo": 2.32, "O": -1.35}, "mean_basin_volumes_Å3": {"Eu": 16.0, "Sc": 8.1, "Mo": 10.3, "O": 12.9}}, "ground_state": {"method": "r²SCAN+U", "program": "our DFT code", "energy_above_hull_meV_per_atom": 0, "magnetic_order": "ferromagnetic", "kind_of_order_is_decided_in_this_method": false}, "notes_on_the_results": {"notes": ["The remaining notes are on the crystal's structure and ground state.", "One compound that might be among its lowest competing phases, Eu₄Mo₄O₁₁ (from the Materials Project, space group Pbam, with 76 atoms in its primitive cell), went uncalculated, so the energy above the hull may be too low.", "Its Eu has a moment of about 6 μB, which marks it as trivalent, or nearly so. The real trivalent ion has no moment in its ground state, since its orbital moment, which is left out here, cancels its spin. r²SCAN+U also puts its one empty majority-spin 4f level at or just above the Fermi level, which closes any real gap or makes it far too narrow.", "The magnetic order is undecided, since the lowest states are too close to rank with confidence.", "r²SCAN puts europium's filled 4f states too high, which often closes a gap, and then makes its magnetic order unreliable. In that functional the crystal's electrons nearly fill whole bands, so the real one may well be a semiconductor."]}, "run_times": {"this_property": ["Our DFT code, r²SCAN+U single point with Bader charges (20 atoms, 360 k-points, spin-polarised): 3.8 min on 16 vCPUs (Intel Xeon)."]}}